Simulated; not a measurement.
{"formula": "Ni4Pt2Ge", "space_group": "P1", "property": "orbital make-up of the electronic states", "method": {"name": "r²SCAN, with Löwdin's projections of the states", "program": "our DFT code", "known_error": "In our tests on 61 crystals, our DFT code and VASP agreed within 0.05 eV on a centre and 1 point on a share nine times in ten, but another choice of orbitals often changes a share by 10 to 60% of itself, and typically moves a centre by 0.1 eV, or by 0.3 for an early metal's d and 0.7 for a metal's p."}, "notes": ["Our DFT code projects the states on free atoms' orbitals, made orthogonal by Löwdin's method, and our own script averages over energy, so counts and shares are approximate.", "A shell's centre is the mean energy of the middle 80% of its filled states, over all its element's atoms, and its marks are the means around their 10% and 90% points. Its count includes its share of the bonds, so a formally empty shell has one too.", "Energies are from the Fermi level, and states are counted down to −12 eV, or −17 for Ge 4s and Ge 4p. A shell may have gaps between its marks, so its centre is a mean and needn't be a level. Weight in a distant band can pull a mark far out, and the centre too.", "Densities of states are of both spins, and are converged to about 5%, except beside narrow peaks and in dips. Those at the Fermi level are averaged over about 0.1 eV, so beside a steep edge they take in its tail.", "The rest of the states lies in shells that aren't named, such as most elements' outer s, or in no orbital, as between the atoms. Most metals' empty p shells aren't projected on, so their neighbours' counts and shares take in part of that weight.", "These states are calculated without spin–orbit coupling, which would split Pt 5d.", "The remaining notes are on the crystal's structure and ground state.", "r²SCAN can give a metal moments that are too large, or that the real one lacks, and can choose the wrong order."], "structure": {"cell": {"a": 5.295, "b": 5.724, "c": 6.396, "alpha": 69.12, "beta": 88.66, "gamma": 76.01}, "sites": [["Ni", "1a", 0, 0, 0], ["Ni", "1a", 0.0466, 0.6881, 0.458], ["Ni", "1a", 0.1113, 0.4193, 0.8635], ["Ni", "1a", 0.1857, 0.1284, 0.3008], ["Ni", "1a", 0.3893, 0.2533, 0.6005], ["Ni", "1a", 0.5334, 0.7021, 0.4555], ["Ni", "1a", 0.755, 0.8555, 0.7308], ["Ni", "1a", 0.911, 0.2794, 0.5839], ["Pt", "1a", 0.3261, 0.5694, 0.165], ["Pt", "1a", 0.623, 0.4125, 0.8594], ["Pt", "1a", 0.6992, 0.1141, 0.3181], ["Pt", "1a", 0.8289, 0.5813, 0.1569], ["Ge", "1a", 0.2283, 0.8483, 0.7033], ["Ge", "1a", 0.4716, 0.0041, 0.0253]], "relaxed_in": "r²SCAN", "starting_structure": "a calculated one from the Alexandria database"}, "values": {"filled_shells": {"Ni 3d": {"electrons_per_atom": 8.8, "centre_eV": -2.02, "lower_mark_eV": -4.1, "upper_mark_eV": -0.6}, "Pt 5d": {"electrons_per_atom": 9.0, "centre_eV": -3.91, "lower_mark_eV": -6.2, "upper_mark_eV": -1.1}, "Ge 4s": {"electrons_per_atom": 1.5, "centre_eV": -9.85, "lower_mark_eV": -11.8, "upper_mark_eV": -3.2}, "Ge 4p": {"electrons_per_atom": 3.0, "centre_eV": -5.04, "lower_mark_eV": -7.7, "upper_mark_eV": -1.8}}, "states_at_the_fermi_level_per_eV_per_atom": 0.94, "mean_states_per_eV_per_atom_in_ranges_from_the_fermi_level": {"−1.5 to 0 eV": 1.58, "−0.3 to 0 eV": 0.89, "0 to 0.3 eV": 0.97, "0 to 1.5 eV": 0.54}, "shares_at_the_fermi_level_percent": {"Ni 3d": 71, "Pt 5d": 18, "Ge 4p": 4, "Ge 4s": 1, "the rest": 6}, "states_at_the_fermi_level_per_eV_per_atom_of_its_element": {"Ni 3d": 1.17, "Pt 5d": 0.6, "Ge 4s": 0.092, "Ge 4p": 0.24}}, "ground_state": {"method": "r²SCAN", "program": "our DFT code", "energy_above_hull_meV_per_atom": 86, "magnetic_order": "ferromagnetic"}, "notes_on_the_results": {"notes": ["Within 1.5 eV of the Fermi level the density of states, per eV and atom and averaged over about 0.1 eV, is highest (2.24) at −1.40 eV. Within 1.5 eV of the Fermi level it is lowest (0.33) at +1.30 eV."]}, "run_times": {"this_property": ["Our DFT code, r²SCAN single point with density of states (14 atoms, 294 k-points, 1,859-point k-mesh for the density of states, spin-polarised): 10 min on 16 vCPUs (AMD EPYC)."]}}